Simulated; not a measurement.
{"formula": "Cs2WS4", "space_group": "Pnma", "property": "phonon spectrum", "method": {"name": "harmonic phonons by finite displacements in r²SCAN+rVV10", "program": "The DFT code for the forces and phonopy 4.13 for the interpolation, with our own scripts for the force constants and sums", "known_error": "In our tests of r²SCAN on insulators without moments, the highest optical frequency at Γ, without any longitudinal shift, was typically 1.3% from the measured one (91 crystals) and the entropy at 298 K 1.2% (62), with nine in ten within about 6 and 4%, but one soft polar mode was 30% too low."}, "notes": ["The force constants are from frozen waves at 8 distinct wavevectors, on a superlattice that is at least 14 Å across.", "The LO–TO splitting is from Born charges and ε∞ found by perturbation theory with r²SCAN.", "The optical frequencies at Γ are without the shift of the longitudinal modes.", "The sums over the modes are given whether or not the crystal survives to each temperature, and leave out anharmonicity and thermal expansion.", "An instability between the calculated wavevectors could be missed, as could a weak one to a uniform strain.", "The Debye temperature is that of a Debye spectrum with the same mean frequency, and can lie far from the usual one, which rests on the sound waves.", "The dispersion's lines are in the reciprocal axes of the conventional cell, and run from Γ up to the wave that doubles the primitive cell. A point with * is interpolated, which is least sure for the lowest branches, and can make a real mode imaginary. At ζ = 0 the longitudinal modes have their shift for that direction.", "Wavevectors q are in the reciprocal axes of the conventional cell.", "The values leave out spin–orbit coupling.", "The remaining notes are on the crystal's structure and ground state.", "The gap in r²SCAN+rVV10 is typically 20 to 30% too narrow, by our tests."], "values": {"has_imaginary_modes": false, "highest_frequency_cm-1": 494, "optical_frequencies_at_gamma_cm-1": [23, 29, 29, 32, 35, 35, 38, 47, 47, 47, 48, 48, 49, 50, 51, 52, 53, 55, 62, 64, 64, 64, 64, 65, 65, 65, 65, 67, 68, 75, 77, 78, 79, 80, 82, 84, 87, 91, 91, 92, 94, 94, 96, 97, 99, 178, 178, 178, 178, 179, 179, 179, 180, 180, 181, 181, 181, 181, 182, 182, 182, 189, 190, 190, 191, 458, 463, 465, 466, 467, 467, 467, 469, 469, 473, 476, 489, 491, 491, 492, 492], "highest_longitudinal_frequency_at_gamma_cm-1": 494, "frequencies_at_zone_boundary_cm-1": {"q = (0, 0, 1/2)": [17, 17, 18, 18, 30, 30, 33, 33, 34, 34, 43, 43, 48, 48, 49, 49, 49, 49, 54, 54, 57, 57, 62, 62, 64, 64, 65, 65, 68, 68, 75, 75, 77, 77, 78, 78, 80, 80, 89, 89, 91, 91, 92, 92, 95, 95, 98, 98, 178, 178, 179, 179, 179, 179, 180, 180, 180, 180, 180, 180, 181, 181, 182, 182, 189, 189, 190, 190, 460, 460, 466, 466, 467, 467, 469, 469, 473, 473, 489, 489, 492, 492, 492, 492], "q = (1/2, 0, 0)": [22, 22, 23, 23, 29, 29, 35, 35, 40, 40, 46, 46, 48, 48, 49, 49, 50, 50, 52, 52, 56, 56, 63, 63, 64, 64, 65, 65, 66, 66, 67, 67, 77, 77, 78, 78, 81, 81, 86, 86, 92, 92, 93, 93, 94, 94, 100, 100, 178, 178, 179, 179, 179, 179, 180, 180, 180, 180, 180, 180, 181, 181, 182, 182, 189, 189, 190, 190, 465, 465, 466, 466, 467, 467, 468, 468, 475, 475, 483, 483, 491, 491, 493, 493], "q = (1/2, 0, 1/2)": [24, 24, 27, 27, 28, 28, 28, 28, 42, 42, 44, 44, 48, 48, 49, 49, 51, 51, 52, 52, 59, 59, 59, 59, 63, 63, 65, 65, 69, 69, 70, 70, 78, 78, 79, 79, 80, 80, 85, 85, 92, 92, 92, 92, 94, 94, 99, 99, 178, 178, 179, 179, 179, 179, 180, 180, 180, 180, 181, 181, 181, 181, 182, 182, 190, 190, 190, 190, 463, 463, 465, 465, 468, 468, 468, 468, 478, 478, 483, 483, 492, 492, 492, 492], "q = (0, 1/2, 0)": [30, 30, 31, 31, 36, 36, 39, 39, 44, 44, 46, 46, 47, 47, 51, 51, 52, 52, 56, 56, 58, 58, 59, 59, 64, 64, 67, 67, 69, 69, 70, 70, 75, 75, 79, 79, 80, 80, 81, 81, 93, 93, 93, 93, 104, 104, 108, 108, 176, 176, 176, 176, 179, 179, 180, 180, 181, 181, 182, 182, 182, 182, 183, 183, 187, 187, 188, 188, 459, 459, 464, 464, 466, 466, 468, 468, 479, 479, 489, 489, 490, 490, 490, 490], "q = (0, 1/2, 1/2)": [31, 31, 32, 32, 38, 38, 38, 38, 43, 43, 45, 45, 47, 47, 52, 52, 54, 54, 54, 54, 60, 60, 61, 61, 62, 62, 64, 64, 67, 67, 70, 70, 76, 76, 78, 78, 80, 80, 82, 82, 93, 93, 94, 94, 104, 104, 108, 108, 176, 176, 176, 176, 179, 179, 180, 180, 181, 181, 182, 182, 183, 183, 183, 183, 187, 187, 188, 188, 459, 459, 462, 462, 467, 467, 469, 469, 479, 479, 489, 489, 490, 490, 490, 490], "q = (1/2, 1/2, 0)": [35, 35, 35, 35, 39, 39, 39, 39, 45, 45, 45, 45, 48, 48, 48, 48, 54, 54, 54, 54, 61, 61, 61, 61, 65, 65, 65, 65, 68, 68, 68, 68, 77, 77, 77, 77, 81, 81, 81, 81, 91, 91, 91, 91, 107, 107, 107, 107, 176, 176, 176, 176, 180, 180, 180, 180, 182, 182, 182, 182, 182, 182, 182, 182, 187, 187, 187, 187, 462, 462, 462, 462, 468, 468, 468, 468, 484, 484, 484, 484, 490, 490, 490, 490], "q = (1/2, 1/2, 1/2)": [36, 36, 36, 36, 40, 40, 40, 40, 43, 43, 43, 43, 47, 47, 47, 47, 54, 54, 54, 54, 62, 62, 62, 62, 65, 65, 65, 65, 68, 68, 68, 68, 77, 77, 77, 77, 80, 80, 80, 80, 91, 91, 91, 91, 107, 107, 107, 107, 176, 176, 176, 176, 180, 180, 180, 180, 181, 181, 181, 181, 182, 182, 182, 182, 187, 187, 187, 187, 462, 462, 462, 462, 467, 467, 467, 467, 484, 484, 484, 484, 490, 490, 490, 490]}, "dispersion_cm-1": {"(ζ, 0, 0)": {"ζ = 0": [0, 0, 0, 23, 29, 29, 32, 35, 35, 38, 47, 47, 48, 48, 48, 49, 50, 51, 53, 53, 55, 62, 64, 64, 64, 65, 65, 65, 65, 66, 67, 68, 75, 77, 78, 79, 80, 82, 87, 90, 91, 91, 92, 93, 96, 97, 99, 99, 178, 178, 178, 178, 179, 179, 179, 180, 180, 181, 181, 181, 181, 181, 182, 182, 189, 190, 191, 191, 463, 465, 466, 467, 467, 467, 469, 469, 473, 476, 478, 489, 491, 491, 492, 494], "ζ = 1/4*": [12, 12, 22, 26, 28, 29, 32, 32, 38, 40, 47, 47, 48, 48, 48, 49, 50, 50, 53, 53, 57, 58, 60, 64, 64, 65, 65, 65, 66, 67, 67, 68, 75, 78, 78, 78, 80, 82, 87, 88, 91, 91, 93, 93, 95, 96, 99, 100, 178, 178, 179, 179, 179, 179, 180, 180, 180, 180, 181, 181, 181, 181, 182, 182, 189, 190, 191, 191, 464, 465, 465, 467, 467, 468, 468, 469, 472, 477, 479, 488, 491, 491, 492, 493], "ζ = 1/2": [22, 22, 23, 23, 29, 29, 35, 35, 40, 40, 46, 46, 48, 48, 49, 49, 50, 50, 52, 52, 56, 56, 63, 63, 64, 64, 65, 65, 66, 66, 67, 67, 77, 77, 78, 78, 81, 81, 86, 86, 92, 92, 93, 93, 94, 94, 100, 100, 178, 178, 179, 179, 179, 179, 180, 180, 180, 180, 180, 180, 181, 181, 182, 182, 189, 189, 190, 190, 465, 465, 466, 466, 467, 467, 468, 468, 475, 475, 483, 483, 491, 491, 493, 493]}, "(0, ζ, 0)": {"ζ = 0": [0, 0, 0, 23, 29, 29, 32, 35, 35, 38, 47, 47, 47, 48, 48, 50, 50, 51, 52, 53, 55, 62, 64, 64, 65, 65, 65, 65, 65, 67, 68, 68, 75, 77, 78, 80, 82, 84, 87, 89, 91, 91, 92, 94, 94, 96, 97, 99, 178, 178, 178, 179, 179, 179, 179, 180, 180, 181, 181, 181, 181, 181, 182, 182, 189, 190, 190, 191, 459, 463, 465, 466, 467, 467, 469, 469, 473, 476, 488, 489, 491, 491, 492, 492], "ζ = 1/4*": [16, 16, 25, 32, 33, 33, 38, 39, 40, 44, 46, 47, 47, 47, 49, 49, 51, 53, 54, 54, 55, 60, 60, 61, 61, 63, 64, 66, 67, 68, 70, 73, 76, 77, 78, 78, 81, 81, 83, 85, 91, 93, 94, 94, 98, 100, 103, 103, 177, 177, 177, 178, 179, 179, 180, 180, 180, 181, 181, 182, 182, 182, 182, 182, 188, 188, 188, 189, 458, 462, 464, 465, 466, 467, 469, 470, 475, 476, 488, 489, 491, 491, 491, 491], "ζ = 1/2": [30, 30, 31, 31, 36, 36, 39, 39, 44, 44, 46, 46, 47, 47, 51, 51, 52, 52, 56, 56, 58, 58, 59, 59, 64, 64, 67, 67, 69, 69, 70, 70, 75, 75, 79, 79, 80, 80, 81, 81, 93, 93, 93, 93, 104, 104, 108, 108, 176, 176, 176, 176, 179, 179, 180, 180, 181, 181, 182, 182, 182, 182, 183, 183, 187, 187, 188, 188, 459, 459, 464, 464, 466, 466, 468, 468, 479, 479, 489, 489, 490, 490, 490, 490]}, "(0, 0, ζ)": {"ζ = 0": [0, 0, 0, 23, 29, 29, 32, 35, 35, 38, 47, 47, 47, 48, 48, 49, 50, 52, 52, 53, 55, 62, 64, 64, 64, 65, 65, 65, 65, 65, 67, 75, 76, 77, 78, 79, 80, 82, 84, 89, 91, 92, 93, 94, 96, 96, 97, 99, 178, 178, 178, 179, 179, 179, 179, 180, 180, 181, 181, 181, 181, 181, 182, 182, 189, 190, 190, 191, 459, 463, 465, 466, 467, 467, 468, 469, 469, 476, 489, 490, 491, 492, 492, 492], "ζ = 1/4*": [9, 10, 17, 23, 23, 30, 32, 33, 35, 40, 44, 46, 47, 48, 48, 49, 49, 50, 53, 54, 57, 58, 61, 63, 64, 64, 65, 65, 65, 69, 71, 76, 76, 77, 77, 79, 79, 81, 86, 89, 91, 91, 93, 94, 94, 95, 98, 99, 178, 178, 179, 179, 179, 179, 179, 180, 180, 180, 181, 181, 181, 181, 182, 182, 189, 190, 190, 191, 459, 461, 465, 466, 466, 467, 469, 469, 470, 475, 489, 490, 491, 492, 492, 492], "ζ = 1/2": [17, 17, 18, 18, 30, 30, 33, 33, 34, 34, 43, 43, 48, 48, 49, 49, 49, 49, 54, 54, 57, 57, 62, 62, 64, 64, 65, 65, 68, 68, 75, 75, 77, 77, 78, 78, 80, 80, 89, 89, 91, 91, 92, 92, 95, 95, 98, 98, 178, 178, 179, 179, 179, 179, 180, 180, 180, 180, 180, 180, 181, 181, 182, 182, 189, 189, 190, 190, 460, 460, 466, 466, 467, 467, 469, 469, 473, 473, 489, 489, 492, 492, 492, 492]}}, "density_of_states": {"bin_width_cm-1": 25, "percent_of_modes": [2, 17, 20, 16, 3, 0, 0, 24, 0, 0, 0, 0, 0, 0, 0, 0, 0, 0, 10, 9]}, "mean_frequency_cm-1": 170, "mean_frequency_by_element_cm-1": {"Cs": 57, "W": 160, "S": 228}, "debye_temperature_of_the_mean_frequency_K": 326, "widest_gap_cm-1": 267, "branch_groups": [{"branches": 48, "range_cm-1": [0, 108], "kinetic_energy_percent": {"Cs": 50, "S": 34, "W": 16}}, {"branches": 20, "range_cm-1": [176, 191], "kinetic_energy_percent": {"S": 90, "W": 10}}, {"branches": 16, "range_cm-1": [458, 494], "kinetic_energy_percent": {"S": 85, "W": 15}}], "zero_point_energy_meV_per_atom": 31.6, "vibrational_free_energy_meV_per_atom": {"50 K": 30, "100 K": 22, "200 K": -5, "298 K": -42, "600 K": -199, "1000 K": -466}, "vibrational_entropy_J_per_K_mol_atoms": {"50 K": 9.0, "100 K": 19.0, "200 K": 32.2, "298 K": 41.0, "600 K": 57.6, "1000 K": 70.2}, "isochoric_heat_capacity_J_per_K_mol_atoms": {"50 K": 11.7, "100 K": 16.9, "200 K": 21.1, "298 K": 22.8, "600 K": 24.3, "1000 K": 24.7}, "isochoric_specific_heat_at_298_K_J_per_g_K": 0.276, "mean_on_site_force_constant_N_per_m": {"Cs": 29, "W": 569, "S": 149}, "rms_displacement_along_one_axis_at_298_K_Å": {"Cs": 0.161, "W": 0.126, "S": 0.167}, "rms_displacement_along_one_axis_at_0_K_Å": {"Cs": 0.05, "W": 0.037, "S": 0.065}, "rms_displacement_by_axis_at_298_K_Å": {"Cs": {"a": 0.161, "b": 0.159, "c": 0.165}, "W": {"a": 0.127, "b": 0.124, "c": 0.128}, "S": {"a": 0.162, "b": 0.164, "c": 0.175}}}, "structure": {"cell": {"a": 10.023, "b": 7.22, "c": 12.746}, "sites": [["Cs", "4c", 0.0371, 0.25, 0.1687], ["Cs", "4c", 0.3409, 0.25, 0.8964], ["W", "4c", 0.2512, 0.25, 0.5784], ["S", "4c", 0.2085, 0.25, 0.4098], ["S", "4c", 0.4677, 0.25, 0.6066], ["S", "8d", 0.1618, 0.0034, 0.6492]], "relaxed_in": "r²SCAN+rVV10", "starting_structure": "a measured one from the Crystallography Open Database"}, "ground_state": {"method": "r²SCAN+rVV10", "program": "dft", "energy_above_hull_meV_per_atom": 0, "magnetic_order": "none"}, "notes_on_the_results": {"notes": ["The zone's boundary is listed only where a wave doubles the cell. The softest mode there has 44% of its kinetic energy on Cs, 33% on W and 23% on S, and moves the atoms mostly along b."]}, "run_times": {"this_property": ["r²SCAN+rVV10 single point, 110 runs: from 17 s (28 atoms, 32 k-points) to 60 s (56 atoms, 16 k-points) on 16 vCPUs (AMD EPYC), summing to 72 min.", "r²SCAN DFPT permittivity and Born charges with their ground state (28 atoms, 24 k-points, further k-points of its own for the field's response): 51 s on 16 vCPUs (AMD EPYC).", "phonopy, phonon spectrum and thermal properties from given force constants (28 atoms): 6 s on 4 vCPUs (AMD EPYC).", "phonopy, phonon density of states from given force constants (28 atoms): 3 s on 4 vCPUs (AMD EPYC).", "phonopy, phonon dispersion from given force constants (28 atoms): 2 s on 4 vCPUs (AMD EPYC).", "Together these used 20 vCPU-hours."]}}